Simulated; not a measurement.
{"series": "Capture at the levels of Bi_Si in orthorhombic Si₂N₂O", "what_changes": "the charge", "about": "These values are gathered from the members' own records, and the series may have further members that aren't given here. A pair of members is compared in the methods that have both. The methods disagree on it if two put it in opposite orders, each by more than any stated margin, and it's otherwise too close to tell if one is within that margin. Signs are counted likewise. A percentage is null where the mean size is within the margin. Agreement between methods doesn't show that they're right.", "quantities": [{"quantity": "the level above the valence band, in eV", "methods_and_checks": ["DFT, in supercells of 120 to 224 sites, with the screened hybrid HSE06, r²SCAN with 1/ε∞ of exact exchange (DD-r²SCAN), the middle-range hybrid HISS and plain r²SCAN. Each has its own band edges and its own curves, along the line between the two charges' minima. A small v is a vacancy. HSE06's levels passed their lab check, missing 55 measured ones, mostly in Si, Ge and GaN, by 0.13 eV on average (10% of the gap), while HISS's and r²SCAN's failed it. HSE06's differences within a host missed by 0.14 eV, nearly their own mean size, its only three in oxides were about 0.4 eV too shallow, and no gate oxide or silicon nitride was checked."], "members": [{"member": "(+1/0)", "HSE06": 1.9, "DD-r²SCAN": 2.72, "HISS": 2.49}, {"member": "(0/-1)", "note": "Its own record has further notes.", "HSE06": 2.48, "DD-r²SCAN": 3.34, "HISS": 2.96, "r²SCAN": 1.87}, {"member": "(-1/-2)", "note": "-2 is never the stable charge. Its own record has further notes. In Bi_Si(-2), Bi has left its site.", "HSE06": 6.05, "DD-r²SCAN": 6.93, "HISS": 6.66, "r²SCAN": 5.35}, {"member": "(-2/-3)", "note": "-2 is never the stable charge. Its own record has further notes. In Bi_Si(-2), Bi has left its site. Its -3 is a form that was reached from a neighbouring charge, 0.55 eV (8% of the gap) under the search's, and other members may have such a form uncounted. The search for starts, in HSE06 or r²SCAN, met a state well under its own lowest Bi_Si(-3), at this charge or another, in which the host had rearranged further or another defect had formed. That state wasn't taken as a start.", "HSE06": 5.23, "DD-r²SCAN": 6.39, "HISS": 5.96, "r²SCAN": 4.66}]}, {"quantity": "the mean of the two charges' relaxation energies, in eV", "methods_and_checks": ["DFT, in supercells of 120 to 224 sites, with the screened hybrid HSE06, r²SCAN with 1/ε∞ of exact exchange (DD-r²SCAN), the middle-range hybrid HISS and plain r²SCAN. Each has its own band edges and its own curves, along the line between the two charges' minima. A small v is a vacancy. These missed their lab check: 20 in HSE06, mostly in GaN, were too large by 0.17 eV on average (53% of their mean), as an offset and not a factor, though changes within a host were good to 28%."], "members": [{"member": "(+1/0)", "HSE06": 1.17, "DD-r²SCAN": 1.32, "HISS": 1.37}, {"member": "(0/-1)", "note": "Its own record has further notes.", "HSE06": 1.1, "DD-r²SCAN": 1.18, "HISS": 1.2}, {"member": "(-1/-2)", "note": "-2 is never the stable charge. Its own record has further notes. In Bi_Si(-2), Bi has left its site.", "HSE06": 1.28, "DD-r²SCAN": 1.35, "HISS": 1.36, "r²SCAN": 1.23}, {"member": "(-2/-3)", "note": "-2 is never the stable charge. Its own record has further notes. In Bi_Si(-2), Bi has left its site. Its -3 is a form that was reached from a neighbouring charge, 0.55 eV (8% of the gap) under the search's, and other members may have such a form uncounted.", "HSE06": 1.51, "DD-r²SCAN": 1.55, "HISS": 1.57, "r²SCAN": 1.45}]}, {"quantity": "the classical barrier to capturing an electron, in eV, where the level is in the gap and the curves give one under 2.5", "methods_and_checks": ["DFT, in supercells of 120 to 224 sites, with the screened hybrid HSE06, r²SCAN with 1/ε∞ of exact exchange (DD-r²SCAN), the middle-range hybrid HISS and plain r²SCAN. Each has its own band edges and its own curves, along the line between the two charges' minima. A small v is a vacancy. These missed their lab check: half of 16 in HSE06 were 0.12 to 2.3 eV where the measured activation energy is under 0.09, so a high one doesn't show that the real capture is slow."], "members": [{"member": "(+1/0)", "note": "HSE06's is over 2.5."}, {"member": "(0/-1)", "note": "Its own record has further notes. HSE06's is not found, as the level stops moving."}, {"member": "(-1/-2)", "note": "-2 is never the stable charge. Its own record has further notes. In Bi_Si(-2), Bi has left its site.", "DD-r²SCAN": 0.01, "HISS": 0.07}, {"member": "(-2/-3)", "note": "-2 is never the stable charge. Its own record has further notes. In Bi_Si(-2), Bi has left its site. Its -3 is a form that was reached from a neighbouring charge, 0.55 eV (8% of the gap) under the search's, and other members may have such a form uncounted.", "DD-r²SCAN": 0.02}]}, {"quantity": "the classical barrier to capturing a hole, in eV, where the level is in the gap and the curves give one under 2.5", "methods_and_checks": ["DFT, in supercells of 120 to 224 sites, with the screened hybrid HSE06, r²SCAN with 1/ε∞ of exact exchange (DD-r²SCAN), the middle-range hybrid HISS and plain r²SCAN. Each has its own band edges and its own curves, along the line between the two charges' minima. A small v is a vacancy. These missed their lab check: half of 16 in HSE06 were 0.12 to 2.3 eV where the measured activation energy is under 0.09, so a high one doesn't show that the real capture is slow."], "members": [{"member": "(+1/0)", "r²SCAN": 0.01}, {"member": "(0/-1)", "note": "Its own record has further notes. DD-r²SCAN's rests on an extended curve."}, {"member": "(-1/-2)", "note": "-2 is never the stable charge. Its own record has further notes. In Bi_Si(-2), Bi has left its site. HSE06's is over 2.5."}, {"member": "(-2/-3)", "note": "-2 is never the stable charge. Its own record has further notes. In Bi_Si(-2), Bi has left its site. Its -3 is a form that was reached from a neighbouring charge, 0.55 eV (8% of the gap) under the search's, and other members may have such a form uncounted. HSE06's is over 2.5."}]}]}